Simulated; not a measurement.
{"formula": "Ba2HfO4", "space_group": "Pbam", "property": "barrier to an ion's migration", "of": {"ion": "O", "charge": -2, "mechanism": "vacancy", "path": "the easiest"}, "method": {"name": "HSE06 in a supercell, on paths from nudged elastic bands in the learned potential PET-MAD", "program": "The DFT code, with UPET 0.3.1 and ASE 3.30 for the paths", "known_error": "In our tests on 21 barriers of charged defects in insulators, nearly all of them vacancies, HSE06 missed the measured one by 0.16 eV on average and was too low in 17, where r²SCAN missed by 0.13 eV."}, "notes": ["The barrier is the least energy, above the lowest form of one isolated vacancy, at which the hops that were found join into an endless path. The energy to make the vacancy, its binding to other defects, and zero-point motion are left out.", "The supercell has 56 atoms and repeats every 9.4 Å, with the crystal's lattice held. The vacancy is made by removing O²⁻, against a uniform background charge, so no polaron goes with it. The lattice is r²SCAN's, and HSE06's own could give another barrier. The potential has no notion of charge, so its own energies may be those of another charge.", "The potential's own figures and the hops' lengths come from structures that the learned potential PET-MAD relaxed and DFT didn't. The potential was trained on r²SCAN, and has no notion of charge.", "HSE06 samples the supercell's whole zone with one special k-point.", "Within one search, any second potential only recalculates the energies, with no atom moved, and its figures aren't given here.", "An element's sites are numbered in the order in which the structure lists them.", "The search follows a limited number of forms and hops, and can miss a lower path.", "Fixed settings of the search for hops, unless a run says otherwise: BFGS relaxes the defect's forms to 0.015 eV/Å or for 150 steps, whichever comes first. Each hop is first relaxed halfway along, in up to 5 of the roomiest ways past the atoms in between. Only hops that may bear on a barrier, and a few more, get a band, by one of those ways. Another way gets one only if its middle lies below that band's top, so a lower way can be missed. A band starts with 5 to 9 images between its ends, and has springs of 1 eV/Å² and the improved tangent. FIRE moves it to 0.3 eV/Å or for 25 steps, and then, with its top image climbing and looser limits for the others, to 0.04 eV/Å or for 80 steps. A band that passes a resting place is split there. A top image that hasn't settled is then moved on its own, by BFGS. A hop is given up if its ends relax to other places, if over 0.12 eV/Å is left on its top image, or if an atom jumps over 2.2 Å between images. In a larger cell BFGS relaxes each form and saddle to 0.01 eV/Å or for 110 steps, with a saddle kept from moving along its unstable mode, or along its band if none is found. It counts as lost there if its fastest atom's distance to one of its 4 nearest neighbours changes by over 0.3 Å. Any band still running 120 minutes into the search is stopped, and so is any relaxation at 180 minutes.", "Fixed settings of the denser bands in PET-MAD: up to 12 hops that still have no saddle, and may decide the easiest path or the barrier that was asked for, get such bands from two starts, and keep the lower. Those have 7 to 35 images between their ends, whatever number the run has set, and springs of 5 eV/Å². FIRE moves them whole for up to 250 steps, and only then do their top images climb, by BFGS. They are given up 220 minutes into the search, and in this potential the search's other two limits on time are 180 minutes longer than usual.", "Fixed settings of DFT's correction of a hop: it takes up to 10 quasi-Newton steps, which start from the potential's force constants and move no atom over 0.2 Å. They end once the next is predicted to change the energy by under 0.02 eV, or 0.06 after the last that is allowed, and that change is added. A saddle whose first forces reach 0.15 eV/Å (rms) is also tested by a step off it, if any step is left. HSE06 takes its own such steps after the semilocal functional's, from that one's geometry and force constants wherever it has settled the cell.", "The values leave out spin–orbit coupling.", "The remaining notes are on the crystal's structure and ground state.", "The gap in r²SCAN is typically 20 to 30% too narrow, by our tests."], "caution": "Some of these results are doubtful; see the notes after them.", "structure": {"cell": {"a": 6.434, "b": 10.695, "c": 3.423}, "sites": [["Ba", "4g", 0.0623, 0.3229, 0], ["Hf", "2b", 0, 0, 0.5], ["O", "4g", 0.1966, 0.0477, 0], ["O", "4h", 0.1274, 0.8236, 0.5]], "relaxed_in": "r²SCAN", "starting_structure": "a guess, made by putting other elements into a known structure and scaling its cell"}, "values": {"barrier_eV": 0.34, "path_crosses_the_crystal": "along c", "hops_calculated_in_DFT": [{"between": "O1 and the split form on O1/O1", "length_Å": 1.82, "saddle_above_the_lowest_form_eV": 0.34}], "energy_above_the_lowest_form_eV": {"O1": 0.0, "the split form on O1/O1": 0.28, "O2": 0.52}, "neighbours_of_the_moving_ion": {"at_the_limiting_saddle": "1 Hf at 1.98 Å and 2 Ba at 2.61 to 2.80 Å", "nearest_other_atom_there": "O at 2.79 Å", "nearest_Hf_there_had_they_not_moved": "1.89 Å", "nearest_Hf_when_it_is_on_its_lattice_site": "2 at 2.19 Å"}, "by_the_learned_potential_alone": {"barrier_without_size_correction_eV": null, "energies_along_the_limiting_hop_without_size_correction_eV": [0.01, 0.17, 0.32, 0.38, 0.36, 0.3, 0.26], "limiting_hop_bows_by_Å": 0.1}}, "ground_state": {"method": "r²SCAN", "program": "dft", "energy_above_hull_meV_per_atom": 143, "magnetic_order": "none"}, "notes_on_the_results": {"notes": ["As the potential relaxes it in this supercell, without DFT, the vacancy is lowest at O1. It is 0.25 eV higher when split, with one O between two empty sites, O1 and O1, that lie 3.42 Å apart (that O has 1 Hf at 2.00 Å and 4 Ba at 2.79 to 3.04 Å); and 0.30 eV higher at O2.", "The barrier isn't corrected for the strain between the defect and its periodic copies, which is often worth 0.1 eV. The potential's correction, from a cell of 224 atoms (16.7 Å), wasn't applied, since the potential misses HSE06's energy for a form or saddle here by over 0.2 eV. With the larger cell's energies, the potential's own barrier would go from 0.38 to 0.20 eV. No elastic band was run there, and its forms and saddles were only relaxed again, so one of them may have turned into another. By a sum over point charges, the charge's interaction with its copies makes the barrier too high by about 0.6 eV divided by the static permittivity, which wasn't calculated.", "For comparison, r²SCAN by the DFT code puts the limiting saddle 0.33 eV above the same form of the vacancy, in the same supercell, where HSE06 has 0.34.", "On the vacancy and the saddle as r²SCAN had relaxed them, HSE06 found forces of 0.06 and 0.06 eV/Å (rms), for which the change from relaxing, under 0.02 eV, was only estimated.", "Of 29 candidate hops, the potential has a finished band for 19. The search dropped 2 of the 29 beforehand, for lying over about 8 eV halfway or for sliding to another resting place. With no correction for the cell's size, it has the limiting hop's top at 0.38 eV. The lowest hops that this calculation left to the potential are one from O1 to O2, of 2.98 Å, with its top at 0.62 eV; one from O1 to O1, of 2.73 Å in the ab plane, at 0.74 eV; one from the split form on O1/O1 to O2, in which 2 atoms move, but not in step, by 2.98 and 1.82 Å, at 0.85 eV. Those with no finished band include one from O1 to the split form on O1/O1, in which 2 atoms move, by 4.38 and 1.82 Å, whose roughly relaxed middle lies at 1.99 eV.", "HSE06's barrier was sought only for the easiest path. In the semilocal functional, the easiest path takes 0.33 eV, and joining hops into one network in all three directions takes 1.54 eV, by a calculation that rests partly on structures which only the potential relaxed.", "The potential's own barrier has no value, since the vacancy's forms shift against each other by 0.21 eV between supercells of 56 and 224 atoms. Taken as they stand, its energies give 0.38 eV in this supercell.", "The remaining notes are on the crystal's structure and ground state.", "The crystal lies 143 meV per atom above another structure of this formula, one from the Materials Project in space group I4/mmm."]}, "run_times": {"this_property": ["HSE06 single point, 5 runs: from 6 s (14 atoms, 20 k-points) to 71 s (55 atoms, 1 k-point, charged cell) on 16 vCPUs, summing to 3.1 min.", "r²SCAN single point, 10 runs: from 9 s (14 atoms, 20 k-points) to 22 s (55 atoms, 1 k-point, charged cell) on 4 vCPUs (AMD EPYC), summing to 3.0 min.", "The learned potential PET-MAD, relaxations and nudged elastic bands for a vacancy's hops, then single points of the smaller cell in PET-OMat (55 atoms, at least 19 paths, minima and saddles relaxed again with 223 atoms): 97 min on 16 vCPUs (AMD EPYC).", "The learned potential PET-MAD, finite-difference Hessian to precondition DFT's steps, 4 runs (55 atoms): 61 to 64 s each on 4 vCPUs (AMD EPYC), summing to 4.2 min.", "Together these used 27 vCPU-hours."]}}